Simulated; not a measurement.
{"material": "amorphous TiO₂", "defect": "interstitial Au", "method": "These results are calculated by density functional theory, in the hybrid HSE06 unless a key names another functional. The film is modelled by 6 periodic cells, with no surface, which were chosen from 8 for a low energy and a wide gap. First the learned potential PET-MAD-S 1.6 quenched them from the melt at about 50 K/ps, with springs to keep hot anions from pairing. r²SCAN then aged each by keeping whichever of over 100 local disturbances lowered it, and r²SCAN+rVV10 relaxed it to zero stress. Plain r²SCAN then relaxed its atoms once more. Each site is a random hollow of a cell. The film only relaxes about the defect, and isn't melted or annealed with it, so an impurity that was there during growth may be bonded otherwise. The search can move the defect by a bond or more, and to another place at each charge. Our plane-wave PAW DFT code relaxed each charge at fixed volume and spin, first in r²SCAN (500 eV) from distorted starts and from the neighbouring charges' structures, and then in HSE06 (450 eV) from the best of those, at Γ. Spin–orbit coupling and zero-point motion are left out. Charged cells have Kumagai and Oba's correction, and vertical levels that of Gake et al., both in our own code, with the film's dielectric constants from perturbation theory in r²SCAN, at Γ in one to three of its cells.", "known_error": "In our tests, mostly on vacancies, H and main-group guests in oxides and nitrides, a site's thermodynamic level in HSE06 moved by 0.05 eV in VASP at the same structures (root mean square), by 0.2 in a cell four times as large, and by 0.2 with 60% more starts, which moved a mean of six sites by 0.1. Most hardly moved, and a few by 1 eV or more. Those starts moved HSE06's vertical levels by 0.4 eV, and formation energies in both HSE06 and r²SCAN by 0.2, apart from two sites in Si₃N₄. Where we compared them, HSE06's gaps of such cells lay from about 1.5 eV under measured ones (SiO₂ and AlN) to about 1 over (Nb₂O₅), so whether a level near an edge is in a real film's gap isn't settled.", "check_against_measurements": "In HSE06, eleven vertical levels in amorphous oxides were 0.9 eV from measured absorption, photoemission and detrapping energies (root mean square), which misses our bar of 0.6, though an absorption also has the attraction that these leave out. The error in a change was 1.2 eV, against 2.1 for predicting none. HSE06's thermodynamic levels in two silicate glasses failed against redox potentials in melts: under 80% of pairs were in order, and changes were worse than predicting none. A melt compensates each charge and these cells don't, and the errors follow the defect's charge, by about 1 eV for each unit.", "definitions": "A level is the Fermi level at which two relaxed charges are equal in energy, whatever barrier lies between them. A vertical level keeps the atoms of its first charge, and has no attraction between electron and hole. Each method's edges are its own highest filled and lowest empty levels of the same cell with nothing added. They can be tail states, and they and the film's own traps can lie on the miscoordinated atoms that a fast quench leaves. U is the level at which a charge gains an electron less that at which it loses one. It is given only at sites where every carrier is on or beside the defect, and the spin on the Au changes in both steps with no bond between anions made or broken, so its mean needn't be the difference of the mean levels. A carrier counts as spread if under about half of it lies in a sphere of 15 atoms' volume. So small a cell can't hold a shallow, hydrogen-like state. A state with no unpaired electron is spin-restricted. Each method has its own state of each charge, which is the lowest that it found, except that one with a spread carrier has to be 0.7 eV lower to count, and one with a carrier trapped elsewhere 0.5 eV. Charges that weren't tried can be lower, as the film itself can trap further carriers. A bond is any contact within 0.45 Å of the covalent radii's sum that no third atom bridges at over 80°. Formation energies have the Fermi level at the method's own valence edge, and exchange atoms with fcc Au. They leave out what the glass itself gained, where undoing the defect shows a gain. If the Au held all the change, its formal valence would be the charge. An atom's spin or share is that in its Voronoi cell.", "charges_tried": ["+3", "+2", "+1", "0", "−1"], "site": "4 of 6", "place_angstrom": [3.09, 8.95, 8.48], "the_host_cells_atoms_by_number_of_bonds_in_r2scan": {"O": {"2": 16, "3": 46, "4": 10}, "Ti": {"4": 2, "5": 7, "6": 22, "7": 5}}, "structure_before_relaxing_made_from_the_r2scan_host": {"lattice_angstrom": [[10.589, 0.21, 0.247], [0.209, 10.843, 0.093], [0.248, 0.098, 10.787]], "positions_angstrom": {"O1": [4.36, 4.48, 0.69], "O2": [4.4, 3.55, 3.91], "O3": [6.6, 5.68, 9.8], "O4": [8.26, 1.69, 6.59], "O5": [0.23, 1.23, 9.55], "O6": [7.53, 3.65, 0.26], "O7": [5.27, 7.75, 9.95], "O8": [6.3, 8.4, 4.4], "O9": [2.71, 1.0, 9.96], "O10": [9.65, 1.86, 1.42], "O11": [5.15, 6.38, 3.42], "O12": [9.17, 4.1, 5.79], "O13": [9.73, 1.47, 4.36], "O14": [2.16, 7.64, 7.29], "O15": [6.7, 1.44, 4.33], "O16": [5.92, 8.26, 1.43], "O17": [1.65, 4.91, 0.65], "O18": [1.21, 3.0, 5.16], "O19": [9.97, 8.36, 7.82], "O20": [5.02, 11.01, 8.32], "O21": [1.53, 2.36, 2.55], "O22": [9.52, 4.67, 0.93], "O23": [6.15, 6.33, 6.13], "O24": [5.36, 10.74, 5.59], "O25": [3.48, 8.51, 4.7], "O26": [8.58, 3.46, 3.26], "O27": [1.55, 10.95, 1.4], "O28": [8.72, 2.81, 9.04], "O29": [8.7, 8.13, 2.75], "O30": [2.65, 4.91, 3.05], "O31": [4.94, 8.17, 7.07], "O32": [1.84, 6.01, 9.26], "O33": [10.25, 10.26, 3.14], "O34": [4.23, 5.68, 8.46], "O35": [10.91, 2.48, 7.53], "O36": [5.1, 2.55, 6.89], "O37": [10.17, 9.68, 0.49], "O38": [9.34, 7.13, 9.93], "O39": [0.26, 6.91, 0.8], "O40": [6.67, 3.71, 5.25], "O41": [6.74, 1.2, 0.63], "O42": [2.88, 9.31, 10.65], "O43": [2.73, 1.71, 7.47], "O44": [11.11, 8.79, 5.41], "O45": [5.82, 2.89, 9.52], "O46": [7.45, 5.16, 7.65], "O47": [3.3, 1.69, 4.91], "O48": [8.9, 10.67, 8.82], "O49": [8.42, 9.99, 5.31], "O50": [7.3, 6.3, 1.31], "O51": [4.2, 1.84, 1.37], "O52": [4.95, 10.31, 0.23], "O53": [2.67, 10.22, 6.71], "O54": [0.58, 3.67, 9.79], "O55": [10.02, 5.3, 8.28], "O56": [1.89, 4.13, 7.5], "O57": [6.98, 10.3, 2.7], "O58": [10.8, 6.26, 3.55], "O59": [3.26, 3.32, 9.47], "O60": [7.68, 5.84, 3.73], "O61": [0.97, 5.72, 5.89], "O62": [1.43, 8.18, 2.59], "O63": [10.82, 11.07, 6.74], "O64": [1.62, 10.93, 4.31], "O65": [6.15, 3.85, 2.23], "O66": [8.93, 6.74, 6.02], "O67": [0.88, 9.55, 8.85], "O68": [3.35, 6.85, 1.35], "O69": [7.35, 7.69, 8.48], "O70": [3.64, 5.91, 5.79], "O71": [7.95, 9.17, 10.67], "O72": [3.68, 9.83, 2.31], "Ti73": [6.67, 10.25, 0.93], "Ti74": [4.72, 7.19, 5.14], "Ti75": [4.5, 4.93, 2.55], "Ti76": [3.33, 4.97, 10.17], "Ti77": [9.33, 1.34, 7.91], "Ti78": [10.54, 7.0, 5.12], "Ti79": [0.19, 1.1, 2.45], "Ti80": [3.29, 0.39, 0.86], "Ti81": [7.06, 7.41, 10.6], "Ti82": [7.59, 5.26, 5.56], "Ti83": [10.26, 8.7, 2.05], "Ti84": [9.67, 3.01, 10.75], "Ti85": [5.87, 6.61, 8.03], "Ti86": [2.47, 3.14, 3.86], "Ti87": [4.48, 9.92, 6.96], "Ti88": [1.69, 1.22, 5.97], "Ti89": [2.62, 5.83, 7.33], "Ti90": [1.63, 6.22, 1.99], "Ti91": [8.24, 2.57, 4.84], "Ti92": [4.11, 8.37, 0.59], "Ti93": [1.15, 9.03, 7.07], "Ti94": [7.24, 4.03, 9.18], "Ti95": [2.43, 9.41, 3.56], "Ti96": [5.74, 2.72, 0.76], "Ti97": [8.95, 6.79, 8.0], "Ti98": [1.48, 10.5, 10.35], "Ti99": [6.82, 10.24, 4.49], "Ti100": [10.8, 4.31, 6.84], "Ti101": [9.6, 9.2, 9.55], "Ti102": [10.9, 5.87, 10.48], "Ti103": [1.59, 2.42, 8.87], "Ti104": [5.2, 2.29, 5.07], "Ti105": [4.44, 1.93, 8.4], "Ti106": [7.01, 7.44, 2.92], "Ti107": [10.11, 10.49, 5.02], "Ti108": [7.96, 4.62, 2.05], "Au109": [3.09, 8.95, 8.48]}}, "gap_in_hse06_ev": 4.23, "gap_in_r2scan_ev": 2.96, "levels": [{"charges": "+3/+2", "above_valence_edge_in_hse06_ev": 2.33, "below_conduction_edge_in_hse06_ev": 1.9, "above_valence_edge_in_r2scan_ev": 1.63}, {"charges": "+2/+1", "above_valence_edge_in_hse06_ev": 1.62, "below_conduction_edge_in_hse06_ev": 2.61, "above_valence_edge_in_r2scan_ev": 1.02}, {"charges": "+1/0", "above_valence_edge_in_hse06_ev": 3.42, "below_conduction_edge_in_hse06_ev": 0.82, "above_valence_edge_in_r2scan_ev": 2.82, "notes_on_hse06": ["Here a carrier lies mainly on the film's atoms beyond the defect's first neighbours at charge 0, in a trap that the film has anyway or that the defect made."]}, {"charges": "0/−1", "above_valence_edge_in_hse06_ev": 3.64, "below_conduction_edge_in_hse06_ev": 0.6, "above_valence_edge_in_r2scan_ev": 2.96, "notes_on_hse06": ["Here a carrier lies mainly on the film's atoms beyond the defect's first neighbours at charge 0 and −1, in a trap that the film has anyway or that the defect made."]}, {"charges": "+3/+1", "above_valence_edge_in_hse06_ev": 1.98, "below_conduction_edge_in_hse06_ev": 2.26, "above_valence_edge_in_r2scan_ev": 1.33}], "vertical_levels": [{"from_charge": "+3", "to_charge": "+2", "above_valence_edge_in_hse06_ev": 4.13, "below_conduction_edge_in_hse06_ev": 0.11}, {"from_charge": "+2", "to_charge": "+3", "above_valence_edge_in_hse06_ev": 0.81, "below_conduction_edge_in_hse06_ev": 3.42}, {"from_charge": "+2", "to_charge": "+1", "above_valence_edge_in_hse06_ev": 3.26, "below_conduction_edge_in_hse06_ev": 0.97}, {"from_charge": "+1", "to_charge": "+2", "above_valence_edge_in_hse06_ev": 0.63, "below_conduction_edge_in_hse06_ev": 3.6}], "u_by_charge_in_hse06_ev": {"+2": -0.71}, "states_in_hse06": [{"charge": "+3", "unpaired_electrons": 0, "carriers": "on or beside the defect", "lowest_of_the_charges_tried_at_fermi_levels": "below 1.98 eV", "formation_energy_in_r2scan_ev": -2.79, "correction_included_in_hse06_ev": 1.36, "bonds_of_the_added_Au": "O at 1.91, O at 2.00, O at 2.01, O at 2.05 Å", "other_minima": [{"uncorrected_energy_over_this_in_hse06_ev": 0.18, "unpaired_electrons": 0}], "unpaired_electrons_tried_in_either_method": [0, 2], "starts": {"HSE06": 2, "r²SCAN": 14}, "largest_force_ev_per_angstrom": 0.04, "relaxed_positions_of_atoms_that_moved_over_0.15_angstrom": {"O1": [4.35, 4.85, 0.81], "O2": [4.45, 3.29, 3.87], "O5": [0.27, 1.55, 9.32], "O7": [3.89, 7.38, 10.46], "O9": [2.61, 0.99, 10.11], "O10": [9.8, 1.64, 1.01], "O11": [5.27, 6.23, 3.46], "O12": [9.17, 4.07, 5.6], "O13": [9.96, 1.53, 4.63], "O14": [2.34, 7.88, 7.65], "O15": [6.78, 1.32, 4.28], "O16": [5.84, 8.09, 1.48], "O17": [1.76, 5.13, 0.79], "O18": [1.4, 3.2, 5.21], "O19": [10.11, 8.46, 8.18], "O20": [4.92, 10.93, 8.19], "O21": [1.24, 2.6, 2.67], "O22": [9.58, 4.55, 1.09], "O23": [6.18, 6.28, 5.98], "O25": [3.66, 8.71, 5.0], "O26": [8.79, 2.96, 3.04], "O27": [1.53, 11.29, 1.62], "O30": [2.82, 4.86, 3.08], "O31": [5.1, 8.13, 7.07], "O33": [10.12, 10.51, 3.14], "O35": [10.88, 2.66, 7.37], "O36": [5.15, 2.41, 6.81], "O37": [10.08, 9.81, 0.59], "O38": [9.34, 6.81, 10.04], "O39": [0.31, 7.05, 1.04], "O40": [6.73, 3.59, 5.09], "O41": [6.74, 0.96, 0.51], "O42": [2.57, 9.41, 11.29], "O44": [11.01, 8.87, 5.83], "O46": [7.1, 4.82, 7.51], "O48": [9.03, 10.88, 9.01], "O50": [7.41, 6.14, 1.32], "O52": [4.8, 10.1, 0.34], "O54": [0.45, 3.93, 9.7], "O55": [9.75, 5.27, 7.93], "O56": [1.84, 4.31, 7.48], "O58": [10.91, 5.92, 3.75], "O59": [3.19, 3.54, 9.54], "O60": [7.78, 5.62, 3.66], "O61": [0.91, 6.06, 6.05], "O62": [0.89, 8.1, 3.27], "O63": [10.85, 11.14, 6.88], "O64": [1.65, 10.68, 4.43], "O65": [6.23, 3.65, 2.18], "O67": [1.07, 9.83, 9.07], "O68": [3.09, 7.46, 2.46], "O69": [7.45, 7.48, 8.36], "O70": [3.55, 6.09, 5.78], "O71": [7.9, 8.98, 10.6], "O72": [3.65, 9.98, 2.52], "Ti73": [6.55, 10.01, 0.91], "Ti75": [4.66, 4.73, 2.63], "Ti76": [3.43, 5.27, 10.24], "Ti77": [9.4, 1.49, 7.86], "Ti78": [10.56, 7.14, 5.05], "Ti79": [-0.11, 1.44, 2.53], "Ti81": [7.61, 7.05, 10.49], "Ti82": [7.59, 5.08, 5.52], "Ti83": [10.16, 8.82, 2.2], "Ti84": [9.65, 3.11, 10.61], "Ti85": [5.93, 6.45, 7.84], "Ti87": [4.46, 9.8, 6.76], "Ti89": [2.59, 5.98, 7.33], "Ti90": [1.58, 6.26, 2.33], "Ti92": [4.0, 8.39, 1.17], "Ti93": [1.15, 9.27, 7.2], "Ti95": [2.52, 9.27, 3.71], "Ti96": [5.86, 2.46, 0.7], "Ti97": [9.12, 6.94, 7.8], "Ti98": [1.07, 11.16, 10.71], "Ti100": [10.77, 4.42, 6.67], "Ti101": [9.55, 9.42, 9.72], "Ti102": [11.06, 5.89, 10.8], "Ti103": [1.68, 2.85, 8.74], "Ti104": [5.19, 2.03, 5.04], "Ti106": [6.99, 7.25, 2.92], "Ti108": [8.03, 4.41, 2.12], "Au109": [2.53, 8.56, 9.58]}}, {"charge": "+2", "unpaired_electrons": 1, "carriers": "on or beside the defect", "formation_energy_in_r2scan_ev": -1.16, "correction_included_in_hse06_ev": 0.86, "bonds_of_the_added_Au": "O at 2.09, O at 2.11, O at 2.17, O at 2.18 Å", "atoms_with_most_spin": [{"atom": "Au109", "spin": 0.52}, {"atom": "O7", "spin": 0.11, "from_the_added_atom_angstrom": 2.1, "bonds": "Ti at 1.84, Ti at 2.00, Au at 2.11 Å"}, {"atom": "O42", "spin": 0.1, "from_the_added_atom_angstrom": 2.1, "bonds": "Ti at 1.94, Ti at 1.98, Au at 2.09 Å"}], "other_minima": [{"uncorrected_energy_over_this_in_hse06_ev": 0.09, "unpaired_electrons": 1}, {"uncorrected_energy_over_this_in_hse06_ev": 0.51, "unpaired_electrons": 1}], "unpaired_electrons_tried_in_either_method": [1], "starts": {"HSE06": 3, "r²SCAN": 15}, "largest_force_ev_per_angstrom": 0.023, "relaxed_positions_of_atoms_that_moved_over_0.15_angstrom": {"O1": [4.28, 4.74, 0.66], "O5": [0.37, 1.37, 9.51], "O7": [5.14, 7.83, 10.24], "O9": [2.85, 0.85, 10.22], "O10": [9.84, 1.98, 1.42], "O12": [9.17, 4.1, 5.61], "O16": [5.88, 8.26, 1.58], "O18": [1.26, 2.96, 4.99], "O19": [9.88, 8.59, 7.77], "O21": [1.89, 1.94, 2.44], "O26": [8.48, 3.39, 3.15], "O27": [1.43, 10.76, 1.37], "O30": [2.66, 4.73, 3.0], "O35": [10.86, 2.61, 7.41], "O38": [9.64, 7.16, 9.78], "O42": [2.76, 9.06, 10.68], "O44": [11.14, 8.91, 5.5], "O46": [7.21, 4.89, 7.55], "O48": [8.91, 10.82, 8.93], "O51": [4.27, 1.97, 1.45], "O52": [4.82, 10.35, 0.62], "O54": [0.45, 3.87, 9.65], "O55": [9.88, 5.32, 7.92], "O58": [10.76, 5.9, 3.59], "O61": [1.01, 5.9, 5.83], "O62": [1.14, 7.93, 3.03], "O66": [9.02, 6.78, 5.9], "O68": [3.23, 6.98, 1.77], "O69": [7.35, 7.53, 8.48], "O71": [7.83, 9.09, 10.63], "O72": [3.36, 9.73, 2.45], "Ti78": [10.59, 7.06, 4.92], "Ti80": [3.13, 0.58, 1.17], "Ti81": [6.89, 7.39, 10.6], "Ti85": [5.96, 6.35, 7.94], "Ti86": [2.59, 2.97, 3.78], "Ti90": [1.55, 6.09, 2.12], "Ti92": [3.97, 8.46, 1.08], "Ti93": [1.1, 9.17, 7.11], "Ti95": [2.25, 9.27, 3.87], "Ti97": [9.06, 6.97, 7.91], "Ti100": [10.76, 4.43, 6.63], "Ti101": [9.54, 9.33, 9.61], "Ti103": [1.48, 2.64, 8.7], "Au109": [3.56, 8.26, 8.92]}}, {"charge": "+1", "unpaired_electrons": 0, "carriers": "on or beside the defect", "lowest_of_the_charges_tried_at_fermi_levels": "above 1.98 eV and below 3.42 eV", "formation_energy_in_r2scan_ev": -0.14, "correction_included_in_hse06_ev": 0.4, "bonds_of_the_added_Au": "O at 1.99, O at 1.99 Å", "other_minima": [{"uncorrected_energy_over_this_in_hse06_ev": 0.3, "unpaired_electrons": 0}], "unpaired_electrons_tried_in_either_method": [0, 2], "starts": {"HSE06": 3, "r²SCAN": 13}, "largest_force_ev_per_angstrom": 0.039, "relaxed_positions_of_atoms_that_moved_over_0.15_angstrom": {"O7": [5.28, 7.73, 10.13], "O17": [1.7, 5.07, 0.63], "O24": [5.35, 10.56, 5.63], "O32": [1.79, 5.91, 9.13], "O38": [9.49, 7.06, 9.91], "O39": [0.13, 6.86, 0.98], "O55": [9.93, 5.2, 8.14], "O68": [3.47, 6.9, 1.69], "Ti92": [4.17, 8.38, 0.81], "Ti98": [1.41, 10.66, 10.36], "Ti102": [10.87, 5.83, 10.68], "Au109": [2.39, 7.68, 9.83]}}, {"charge": "0", "unpaired_electrons": 1, "carriers": "some trapped elsewhere in the film", "lowest_of_the_charges_tried_at_fermi_levels": "above 3.42 eV and below 3.64 eV", "formation_energy_in_r2scan_ev": 2.68, "bonds_of_the_added_Au": "O at 1.99, O at 1.99 Å", "atoms_with_most_spin": [{"atom": "Ti88", "spin": 0.86, "from_the_added_atom_angstrom": 5.8, "bonds": "O at 2.00, O at 2.06, O at 2.09, O at 2.09, O at 2.15, O at 2.21, O at 2.28 Å"}], "other_minima": [{"uncorrected_energy_over_this_in_hse06_ev": 0.28, "unpaired_electrons": 1}], "unpaired_electrons_tried_in_either_method": [1], "starts": {"HSE06": 3, "r²SCAN": 17}, "largest_force_ev_per_angstrom": 0.041, "relaxed_positions_of_atoms_that_moved_over_0.15_angstrom": {"O2": [4.38, 3.7, 3.9], "O7": [5.28, 7.74, 10.12], "O17": [1.69, 5.07, 0.62], "O24": [5.33, 10.54, 5.63], "O32": [1.78, 5.92, 9.13], "O39": [0.12, 6.86, 0.97], "O47": [3.43, 1.74, 4.81], "O55": [9.94, 5.21, 8.13], "O68": [3.46, 6.9, 1.69], "Ti92": [4.16, 8.39, 0.79], "Ti98": [1.39, 10.66, 10.36], "Ti102": [10.85, 5.82, 10.67], "Ti104": [5.19, 2.44, 5.03], "Au109": [2.38, 7.69, 9.83]}}, {"charge": "−1", "unpaired_electrons": 2, "carriers": "some trapped elsewhere in the film", "lowest_of_the_charges_tried_at_fermi_levels": "above 3.64 eV", "formation_energy_in_r2scan_ev": 5.63, "correction_included_in_hse06_ev": -0.31, "bonds_of_the_added_Au": "O at 1.99, O at 1.99 Å", "atoms_with_most_spin": [{"atom": "Ti88", "spin": 0.86, "from_the_added_atom_angstrom": 5.8, "bonds": "O at 2.00, O at 2.07, O at 2.08, O at 2.10, O at 2.14, O at 2.21, O at 2.27 Å"}, {"atom": "Ti94", "spin": 0.8, "from_the_added_atom_angstrom": 6.2, "bonds": "O at 1.93, O at 1.94, O at 1.97, O at 1.98, O at 2.09 Å"}], "other_minima": [{"uncorrected_energy_over_this_in_hse06_ev": 0.13, "unpaired_electrons": 2, "carriers": "some away from the defect"}, {"uncorrected_energy_over_this_in_hse06_ev": 0.75, "unpaired_electrons": 0}], "unpaired_electrons_tried_in_either_method": [0, 2], "starts": {"HSE06": 4, "r²SCAN": 23}, "largest_force_ev_per_angstrom": 0.033, "relaxed_positions_of_atoms_that_moved_over_0.15_angstrom": {"O1": [4.27, 4.63, 0.63], "O2": [4.38, 3.71, 3.93], "O7": [5.26, 7.76, 10.11], "O17": [1.67, 5.06, 0.61], "O24": [5.32, 10.54, 5.63], "O26": [8.45, 3.38, 3.21], "O32": [1.76, 5.92, 9.12], "O39": [0.1, 6.86, 0.96], "O47": [3.43, 1.75, 4.84], "O55": [9.94, 5.21, 8.13], "O65": [6.04, 3.93, 2.15], "O68": [3.43, 6.92, 1.69], "Ti92": [4.16, 8.39, 0.79], "Ti98": [1.42, 10.65, 10.38], "Ti102": [10.83, 5.81, 10.65], "Ti104": [5.19, 2.46, 5.07], "Au109": [2.36, 7.67, 9.83]}}]}